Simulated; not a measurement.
{"series": "Ir(chd)* → Ir* + chd* (chd is 1,3-cyclohexadiene, C6H8), on the clean faces of conductors", "what_changes": "the face", "about": "These values are gathered from the members' own records, and the series may have further members that aren't given here. A pair of members is compared in the methods that have both. The methods disagree on it if two put it in opposite orders, each by more than any stated margin, and it's otherwise too close to tell if one is within that margin. Signs are counted likewise. A percentage is null where the mean size is within the margin. Agreement between methods doesn't show that they're right.", "quantities": [{"quantity": "the reaction's energy, in eV", "methods_and_checks": ["Plane-wave PAW DFT. rev-vdW-DF2 made the structures and vibrations, from starts that learned potentials proposed, and r²SCAN+rVV10, optB88-vdW and RPBE are single points on those structures. optB88-vdW is close kin to rev-vdW-DF2, so their agreement shows little, and RPBE has no dispersion, so it binds large fragments too weakly. A star marks what is adsorbed. Each fragment is alone in its cell on a clean face, where a film that grows is crowded and rough. Energies are electronic, with no zero-point energy unless they say so. Against 9 binding energies of H, O and small molecules on Ru, Rh and Ir, derived from measurements, the mean absolute error was 0.33 eV (29% of the mean size) in rev-vdW-DF2, 0.49 (43%) in r²SCAN+rVV10, 0.33 (29%) in optB88-vdW and 0.29 (25%) in RPBE. In rev-vdW-DF2, all of them were too strong. RPBE's error is mostly that of NH₃ and two alkanes, which it binds too weakly or not at all. In rev-vdW-DF2, 7 differences between them of over 0.2 eV (0.61 on average) were 25% off, and 100% had the right sign. So rev-vdW-DF2 missed our pass mark (0.2 eV and 25%, with differences under 50% off and 85% right in sign). Trends between faces are barely tested. No measured case had a halogen, a precursor or a large ligand, or was on Mo or a compound. In all 26 whole reactions that were checked against tabulated enthalpies (of metal halides, carbonyls and RuO₄), all four methods put the way from the gaseous precursor to the film too far uphill, by a mean 1.6 to 1.9 eV a molecule (47% to 57% of the mean size). Their spread doesn't show this error, and how it's shared among the steps is unknown."], "members": [{"member": "Ir(100)", "rev-vdW-DF2": -0.11, "r²SCAN+rVV10": -0.12, "optB88-vdW": -0.08, "RPBE": 0.52}, {"member": "Ir(111)", "rev-vdW-DF2": 0.49, "r²SCAN+rVV10": 0.46, "optB88-vdW": 0.56, "RPBE": 1.3}, {"member": "Ir(211)", "rev-vdW-DF2": -0.1, "r²SCAN+rVV10": -0.14, "optB88-vdW": -0.1, "RPBE": -0.21}], "agreement": {"margin": 0.05, "all methods but RPBE": {"on_each_member's_sign": {"agree": 3, "disagree": 0}, "on_each_pair's_order": {"agree": 2, "disagree": 0, "too_close_to_tell": 1}}, "all methods": {"on_each_member's_sign": {"agree": 2, "disagree": 1}, "on_each_pair's_order": {"agree": 2, "disagree": 0, "too_close_to_tell": 1}}, "r²SCAN+rVV10 against rev-vdW-DF2": {"on_each_member's_sign": {"agree": 3, "disagree": 0}, "on_each_pair's_order": {"agree": 2, "disagree": 0, "too_close_to_tell": 1}, "mean_difference": -0.0267, "mean_absolute_difference_as_percent_of_the_mean_size": 11.4, "mean_absolute_difference_in_changes_between_members_as_percent_of_their_mean_size": 5.0}, "optB88-vdW against rev-vdW-DF2": {"on_each_member's_sign": {"agree": 3, "disagree": 0}, "on_each_pair's_order": {"agree": 2, "disagree": 0, "too_close_to_tell": 1}, "mean_difference": 0.0333, "mean_absolute_difference_as_percent_of_the_mean_size": 14.3, "mean_absolute_difference_in_changes_between_members_as_percent_of_their_mean_size": 11.7}, "RPBE against rev-vdW-DF2": {"on_each_member's_sign": {"agree": 2, "disagree": 1}, "on_each_pair's_order": {"agree": 2, "disagree": 0, "too_close_to_tell": 1}, "mean_difference": 0.443, "mean_absolute_difference_as_percent_of_the_mean_size": 221.4, "mean_absolute_difference_in_changes_between_members_as_percent_of_their_mean_size": 153.3}}}, {"quantity": "the barrier, as the rise from the reactants to the highest of them, the top and the products, in eV", "methods_and_checks": ["Plane-wave PAW DFT. rev-vdW-DF2 made the structures and vibrations, from starts that learned potentials proposed, and r²SCAN+rVV10, optB88-vdW and RPBE are single points on those structures. optB88-vdW is close kin to rev-vdW-DF2, so their agreement shows little, and RPBE has no dispersion, so it binds large fragments too weakly. A star marks what is adsorbed. Each fragment is alone in its cell on a clean face, where a film that grows is crowded and rough. Energies are electronic, with no zero-point energy unless they say so. Against 15 barriers of small molecules on Ru, Rh, Ir and NiAl, derived from measurements (three are those of functionals that match molecular beams, one of them RPBE), the mean absolute error was 0.41 eV (46% of the mean size) in rev-vdW-DF2, 0.50 (55%) in r²SCAN+rVV10, 0.35 (39%) in optB88-vdW and 0.16 (18%) in RPBE. On average rev-vdW-DF2 put the 7 from the gas 0.56 eV (77%) too low, the 5 splittings on the surface 0.29 eV (31%) too low and the 3 recombinations 0.28 eV (22%) too high. In rev-vdW-DF2, 29 differences between them of over 0.2 eV (0.87 on average) were 58% off, and 86% had the right sign. So rev-vdW-DF2 missed our pass mark (0.2 eV and 25%, with differences under 50% off and 85% right in sign). RPBE met it. Trends between faces are barely tested. No measured case had a halogen, a precursor or a large ligand, or was on Mo or a silicide. In all 26 whole reactions that were checked against tabulated enthalpies (of metal halides, carbonyls and RuO₄), all four methods put the way from the gaseous precursor to the film too far uphill, by a mean 1.6 to 1.9 eV a molecule (47% to 57% of the mean size). Their spread doesn't show this error, and how it's shared among the steps is unknown."], "members": [{"member": "Ir(100)", "note": "The saddle's mode hardly changes the reacting Ir–C distance, so it's mainly another motion, such as a turn, a slide or an approach to the slab. ", "rev-vdW-DF2": 1.16, "r²SCAN+rVV10": 1.19, "optB88-vdW": 1.1, "RPBE": 1.69}, {"member": "Ir(111)", "rev-vdW-DF2": 1.07, "r²SCAN+rVV10": 1.05, "optB88-vdW": 1.18, "RPBE": 1.94}, {"member": "Ir(211)", "note": "The saddle's mode hardly changes the reacting Ir–C distance, so it's mainly another motion, such as a turn, a slide or an approach to the slab. ", "rev-vdW-DF2": 0.96, "r²SCAN+rVV10": 1.0, "optB88-vdW": 0.97, "RPBE": 0.96}], "agreement": {"margin": 0.05, "all methods but RPBE": {"on_each_member's_sign": {"agree": 3, "disagree": 0}, "on_each_pair's_order": {"agree": 1, "disagree": 1, "too_close_to_tell": 1}}, "all methods": {"on_each_member's_sign": {"agree": 3, "disagree": 0}, "on_each_pair's_order": {"agree": 1, "disagree": 1, "too_close_to_tell": 1}}, "r²SCAN+rVV10 against rev-vdW-DF2": {"on_each_member's_sign": {"agree": 3, "disagree": 0}, "on_each_pair's_order": {"agree": 2, "disagree": 0, "too_close_to_tell": 1}, "mean_difference": 0.0167, "mean_absolute_difference_as_percent_of_the_mean_size": 2.8, "mean_absolute_difference_in_changes_between_members_as_percent_of_their_mean_size": 30.0}, "optB88-vdW against rev-vdW-DF2": {"on_each_member's_sign": {"agree": 3, "disagree": 0}, "on_each_pair's_order": {"agree": 2, "disagree": 1}, "mean_difference": 0.02, "mean_absolute_difference_as_percent_of_the_mean_size": 5.6, "mean_absolute_difference_in_changes_between_members_as_percent_of_their_mean_size": 85.0}, "RPBE against rev-vdW-DF2": {"on_each_member's_sign": {"agree": 3, "disagree": 0}, "on_each_pair's_order": {"agree": 2, "disagree": 1}, "mean_difference": 0.467, "mean_absolute_difference_as_percent_of_the_mean_size": 43.9, "mean_absolute_difference_in_changes_between_members_as_percent_of_their_mean_size": 435.0}}}]}